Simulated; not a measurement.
{"formula": "Ti4NbIn3", "space_group": "I4/mmm", "property": "orbital make-up of the electronic states", "method": {"name": "r²SCAN, with Löwdin's projections of the states", "program": "our DFT code", "known_error": "In our tests on 61 crystals, our DFT code and VASP agreed within 0.05 eV on a centre and 1 point on a share nine times in ten, but another choice of orbitals often changes a share by 10 to 60% of itself, and typically moves a centre by 0.1 eV, or by 0.3 for an early metal's d and 0.7 for a metal's p."}, "notes": ["Our DFT code projects the states on free atoms' orbitals, made orthogonal by Löwdin's method, and our own script averages over energy, so counts and shares are approximate.", "A shell's centre is the mean energy of the middle 80% of its filled states, over all its element's atoms, and its marks are the means around their 10% and 90% points. Its count includes its share of the bonds, so a formally empty shell has one too.", "Energies are from the Fermi level, and states are counted down to −17 eV. A shell may have gaps between its marks, so its centre is a mean and needn't be a level. Weight in a distant band can pull a mark far out, and the centre too.", "Densities of states are of both spins, and are converged to about 5%, except beside narrow peaks and in dips. Those at the Fermi level are averaged over about 0.1 eV, so beside a steep edge they take in its tail.", "The rest of the states lies in shells that aren't named, such as most elements' outer s, or in no orbital, as between the atoms. Most metals' empty p shells aren't projected on, so their neighbours' counts and shares take in part of that weight.", "These states are calculated without spin–orbit coupling, which would split In 5p."], "structure": {"cell": {"a": 4.612, "c": 13.873}, "sites": [["Ti", "8g", 0, 0.5, 0.1194], ["Nb", "2a", 0, 0, 0], ["In", "2b", 0, 0, 0.5], ["In", "4e", 0, 0, 0.2437]], "relaxed_in": "r²SCAN", "starting_structure": "a calculated one from the Alexandria database"}, "values": {"filled_shells": {"Ti 3d": {"electrons_per_atom": 2.9, "centre_eV": -1.33, "lower_mark_eV": -3.8, "upper_mark_eV": -0.2}, "Nb 4d": {"electrons_per_atom": 4.5, "centre_eV": -1.45, "lower_mark_eV": -3.5, "upper_mark_eV": -0.6}, "In 5s": {"electrons_per_atom": 1.1, "centre_eV": -6.3, "lower_mark_eV": -8.3, "upper_mark_eV": -3.3}, "In 5p": {"electrons_per_atom": 2.5, "centre_eV": -2.76, "lower_mark_eV": -6.1, "upper_mark_eV": -0.9}}, "states_at_the_fermi_level_per_eV_per_atom": 0.48, "mean_states_per_eV_per_atom_in_ranges_from_the_fermi_level": {"−1.5 to 0 eV": 1.03, "−0.3 to 0 eV": 0.77, "0 to 0.3 eV": 0.32, "0 to 1.5 eV": 1.18}, "shares_at_the_fermi_level_percent": {"Ti 3d": 84, "In 5p": 6, "Nb 4d": 5, "the rest": 5}, "states_at_the_fermi_level_per_eV_per_atom_of_its_element": {"Ti 3d": 0.8, "Nb 4d": 0.2, "In 5s": 0.003, "In 5p": 0.073}}, "ground_state": {"method": "r²SCAN", "program": "our DFT code", "energy_above_hull_meV_per_atom": 6, "magnetic_order": "none"}, "notes_on_the_results": {"notes": ["Within 1.5 eV of the Fermi level the density of states, per eV and atom and averaged over about 0.1 eV, is highest (1.60) at +0.65 eV. Within 1.5 eV of the Fermi level it is lowest (0.29) at +0.15 eV."]}, "run_times": {"this_property": ["Our DFT code, r²SCAN single point with density of states (8 atoms, 8×8×8 k-mesh, 15×15×15 k-mesh for the density of states): 16 s on 16 vCPUs (AMD EPYC)."]}}